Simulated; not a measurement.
{"formula": "Cu2SnS3", "space_group": "Cc", "property": "point defect", "of": {"defect": "interstitial H"}, "method": {"name": "HSE06 supercell at one k-point, with the atoms held where r²SCAN left them after a search in PBEsol, and corrected for its size", "program": "VASP 6.6.1, with our DFT code for the band gap and the permittivities, and pydefect 0.10.1 for the correction", "known_error": "Hydrogen's levels were 0.09 eV from measured ones on average in eight semiconductors; those tests had no host whose gap r²SCAN closes."}, "notes": ["Charges from +1 to −1 were calculated, in a supercell of 48 atoms whose images lie 10.2 Å apart. There, at one mean-value k-point, away from Γ, VASP relaxed twelve defect structures with PBEsol, and then, with r²SCAN, the best at each charge that the defect held. A relaxation stops, often at its first step in the second functional, once it is predicted to gain under 4 meV more in the first or 8 meV in the second, and that gain is counted. One that runs out of steps may have up to 50 meV left. The size correction (after Kumagai and Oba) uses a static permittivity of 13.9 to 14.7 by axis, from our DFT code's perturbation theory with r²SCAN. That functional gives this crystal next to no gap, so the permittivity is a rough one, from a coarse k-mesh that avoids the points of high symmetry.", "Only its likeliest places were calculated, so a lower one may have been missed. Only the nearest neighbours are listed, so longer bonds may be left out.", "The values leave out spin–orbit coupling.", "The remaining notes are on the crystal's structure and ground state.", "r²SCAN puts Cu's and Ag's filled d levels too high, so such a compound's gap is typically 0.6 to 1.1 eV too narrow, and can close."], "caution": "Some of these results are doubtful; see the notes after them.", "structure": {"cell": {"a": 6.642, "b": 11.502, "c": 6.665, "beta": 109.64}, "sites": [["Cu", "4a", 0, 0.0819, 0], ["Cu", "4a", 0.0098, 0.2477, 0.4995], ["Sn", "4a", 0.0211, 0.4072, 0.0168], ["S", "4a", 0.371, 0.0904, 0.1171], ["S", "4a", 0.3756, 0.2606, 0.6352], ["S", "4a", 0.4062, 0.4155, 0.1353]], "relaxed_in": "r²SCAN", "starting_structure": "a measured one from the Crystallography Open Database"}, "values": {"host_band_gap_eV": 0.57, "stable_charges": [1, 0], "further_charges_may_be_stable": true, "transition_levels": [{"charges": "+1/0", "above_valence_band_eV": null, "below_conduction_band_eV": null}]}, "ground_state": {"method": "r²SCAN", "program": "our DFT code", "energy_above_hull_meV_per_atom": 19, "magnetic_order": "none"}, "notes_on_the_results": {"notes": ["VASP then ran HSE06 on four of the defect's structures and on the perfect cell, with the atoms held. Those are the states that were stable in r²SCAN or might become so, and the hybrid hasn't tested any other charge. The valence-band top is the perfect cell's highest level, moved by r²SCAN's step from its k-point to the true top, and the gap of 0.6 eV is HSE06's by our DFT code.", "As the Fermi level rises through the gap, the defect's charge goes from +1 to 0. (+1/0) isn't settled: at a charge of 0, not every starting structure settled in the search for a distortion that traps its electron. It isn't known whether the defect can turn negative.", "Counting from the valence-band top, the study from r²SCAN's energies, in the same gap, has (+1/0) not settled.", "At a charge of +1, it has 1 S at 1.36 Å.", "These further numbers aren't settled. By HSE06's own states, at +1, 0 and −1, (+1/0) lies 0.35 eV inside the conduction band.", "In r²SCAN the crystal's bands meet or nearly do, so its step to the valence-band top is rough."]}, "run_times": {"this_property": ["Our DFT code, r²SCAN single point, 2 runs (12 atoms): 12 s (36 k-points) and 23 s (180 k-points) on 4 vCPUs (AMD EPYC).", "Our DFT code, HSE06 single point with band energies, 2 runs (12 atoms, 4×4×4 k-mesh): 2.0 min (bands at 4 k-points) and 2.3 min (bands at 5 k-points) on 16 vCPUs (AMD EPYC).", "Our DFT code, HSE06 single point (12 atoms, 4×4×4 k-mesh): 76 s on 16 vCPUs (AMD EPYC).", "Our DFT code, r²SCAN single point with band energies (12 atoms, 84 k-points, bands at 4 k-points): 12 s on 4 vCPUs (AMD EPYC).", "Our DFT code, r²SCAN DFPT permittivity and Born charges with their ground state (12 atoms, 36 k-points): 3.0 min on 16 vCPUs (AMD EPYC).", "Our DFT code, r²SCAN DFPT Γ-point phonons with their ground state (12 atoms, 36 k-points): 22 min on 16 vCPUs (AMD EPYC).", "pydefect, finite-size charge corrections, 14 runs: 2 to 3 s each on 4 vCPUs, summing to 30 s.", "Its runs, timed or not, include those on the perfect crystal, and the semilocal search for the defect's structures."]}}